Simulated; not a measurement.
{"formula": "Hf3N4", "space_group": "C2/m", "property": "electronic permittivity and Born charges", "method": {"name": "HSE06 perturbation theory, with the ions held, on the structure from r²SCAN", "program": "dft", "known_error": "In our tests of HSE06 on 19 crystals without moments, the electronic permittivity was typically 2% from the measured one, and at worst 35% too low."}, "notes": ["Those differ slightly, which adds to the error of any difference between the runs, and can by itself fail a check.", "The indices and the reflectance, at normal incidence, hold well below the gap and above the vibrations, and the polarisability is by Clausius and Mossotti's relation. A single permittivity is a mean over directions, and the single index and the reflectance follow from the mean electronic permittivity. The principal indices are listed lowest first, and the birefringence is their spread.", "Tensors have x along a and y in the plane of a and b, and a Born tensor is that of the atom at its site's listed position, with a row for each direction of the field. An element's sites are numbered in the structure's order.", "The structure's stability wasn't tested in HSE06.", "The values leave out spin–orbit coupling.", "The remaining notes are on the crystal's structure and ground state.", "The gap in r²SCAN is typically 20 to 30% too narrow, by our tests."], "caution": "Some of these results are doubtful; see the notes after them.", "structure": {"cell": {"a": 10.579, "b": 3.201, "c": 5.631, "beta": 105.48}, "sites": [["Hf", "2a", 0, 0, 0], ["Hf", "4i", 0.2272, 0, 0.7262], ["N", "4i", 0.1547, 0, 0.3401], ["N", "4i", 0.3799, 0, 0.1098]], "relaxed_in": "r²SCAN", "starting_structure": "a calculated one from the Open Quantum Materials Database"}, "values": {"electronic_permittivity": 7.68, "refractive_index": 2.77, "principal_refractive_indices": [2.647, 2.761, 2.902], "birefringence": 0.255, "reflectance_below_the_gap": 0.221, "electronic_polarisability_Å3_per_formula_unit": 15.1, "electronic_permittivity_tensor": [[7.1, 0, -0.22], [0, 8.42, 0], [-0.22, 0, 7.53]], "born_charges_e": [{"site": "Hf1", "mean": 5.71, "tensor": [[6.79, 0, 1.37], [0, 5.91, 0], [1.32, 0, 4.43]]}, {"site": "Hf2", "mean": 4.98, "tensor": [[3.64, 0, -0.82], [0, 5.71, 0], [-0.71, 0, 5.58]]}, {"site": "N1", "mean": -3.88, "tensor": [[-2.99, 0, -0.6], [0, -3.88, 0], [-0.57, 0, -4.76]]}, {"site": "N2", "mean": -3.96, "tensor": [[-4.05, 0, 0.74], [0, -4.78, 0], [0.62, 0, -3.04]]}]}, "ground_state": {"method": "r²SCAN", "program": "dft", "energy_above_hull_meV_per_atom": 0, "magnetic_order": "none"}, "notes_on_the_results": {"notes": ["The field's k-mesh was a little too coarse. So HSE06's response is corrected by two thirds of the change that r²SCAN shows from that mesh to a converged one, since HSE06's electronic permittivity changed by about that share in our tests. Uncorrected, the mean electronic permittivity is 7.53.", "Where the gap without exact exchange is narrow or closed, as it is here, HSE06's electronic permittivity can be far off."]}, "run_times": {"this_property": ["HSE06 single point (7 atoms, 96 k-points): 13 s on 16 vCPUs (AMD EPYC).", "HSE06 DFPT permittivity and Born charges with their ground state (7 atoms, 96 k-points): 29 min on 16 vCPUs (AMD EPYC).", "r²SCAN DFPT permittivity and Born charges with their ground state (7 atoms, 96 k-points): 80 s on 16 vCPUs (AMD EPYC).", "r²SCAN DFPT permittivity and Born charges with their ground state (7 atoms, 240 k-points, further k-points of its own for the field's response): 51 s on 16 vCPUs (AMD EPYC).", "Together these used 8.4 vCPU-hours."]}}